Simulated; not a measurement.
{"formula": "Hf2FeCo", "space_group": "Fm-3m", "property": "plasma frequency and Fermi velocity", "method": {"name": "r²SCAN", "program": "The DFT code and BoltzTraP2 26.3.1", "known_error": "In our tests on 28 metals, its plasma frequencies missed the measured ones by 13% in the median and were mostly too high, most of all in the magnets Fe and FeSn, at 1.7 and 2.6 times the measured."}, "notes": ["BoltzTraP2 interpolated the bands from 286 irreducible k-points. The sums over the Fermi surface are at 300 K, without spin–orbit coupling. The plasma frequency is Drude's, unscreened. All electrons are taken to have one mean free path λ, which isn't calculated. Correlations that make electrons heavier are left out.", "These are the figures of the magnetic order that is given, and can change much with that order.", "The remaining notes are on the crystal's structure and ground state.", "r²SCAN puts the magnetic metals Cr, Fe and Co too low in energy beside many of their compounds, so one that has been made can seem unstable, most of all where that element is among its competing phases.", "r²SCAN can give a metal moments that are too large, or that the real one lacks, and can choose the wrong order."], "structure": {"cell": {"a": 6.307}, "sites": [["Hf", "8c", 0.25, 0.25, 0.25], ["Fe", "4a", 0, 0, 0], ["Co", "4b", 0.5, 0.5, 0.5]], "relaxed_in": "r²SCAN", "starting_structure": "a calculated one from the Alexandria database"}, "values": {"plasma_frequency_eV": 4.6, "rms_fermi_velocity_1e5_m_per_s": 5.4, "resistivity_times_mean_free_path_1e-16_ohm_m2": 12.9, "spin_polarisation_of_current_percent": 55}, "ground_state": {"method": "r²SCAN", "program": "dft", "energy_above_hull_meV_per_atom": 24, "magnetic_order": "ferromagnetic"}, "notes_on_the_results": {"notes": ["The mean plasma frequency is 4.05 eV for the majority spin and 2.18 eV for the minority spin, which add in squares. In these sums the two spins have 0.32 and 0.12 states per eV and atom, with root-mean-square velocities of 5.55 and 4.98 × 10⁵ m/s. With one relaxation time, the current's spin polarisation is 55%, in favour of the majority spin."]}, "run_times": {"this_property": ["r²SCAN single point with band energies, 3 runs (4 atoms, 15×15×15 k-mesh, spin-polarised): from 33 s (bands at 286 k-points) to 34 s (bands at 120 k-points) on 4 vCPUs (AMD EPYC), summing to 1.7 min.", "r²SCAN single point with band energies, 2 runs (4 atoms, 15×15×15 k-mesh, bands at 320 k-points, spin-polarised): 16 to 18 s each on 16 vCPUs (AMD EPYC).", "BoltzTraP2, band interpolation and Boltzmann transport, 3 runs (4 atoms, 8 bands): from 13 s (56 irreducible k-points) to 14 s (120 irreducible k-points) on 4 vCPUs (AMD EPYC), summing to 40 s.", "Together these used 18 vCPU-minutes."]}}